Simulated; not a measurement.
{"formula": "Zr5Si2Te2", "space_group": "Cmce", "property": "Bader charges", "method": {"name": "r²SCAN, with Bader's analysis of the density", "program": "our DFT code", "known_error": "In our tests on over 100 crystals, our DFT code's and VASP's mean charges of an element differed by 0.01 e in the median, and by about 0.3 e at most, in perchlorates, where our DFT code's match a calculation with all the electrons."}, "notes": ["Sites are numbered by element in the order of the structure's list, and are given only where an element's atoms differ by 0.05 e or more.", "A Bader charge is not an oxidation state: in a salt it's usually smaller, and in an alloy it also counts how the atoms share the space.", "Our own script averages the atoms' charges, and gives any maximum of the density on a bond between two like atoms of a non-metal or metalloid to those atoms.", "Electrons between the atoms, as in an electride, count as an atom's unless the density has a maximum there.", "The values leave out spin–orbit coupling."], "structure": {"cell": {"a": 14.67, "b": 7.191, "c": 7.164}, "sites": [["Zr", "4a", 0, 0, 0], ["Zr", "16g", 0.1198, 0.1689, 0.3284], ["Si", "8f", 0, 0.1236, 0.6228], ["Te", "8d", 0.2067, 0, 0]], "relaxed_in": "r²SCAN", "starting_structure": "a calculated one from the Alexandria database"}, "values": {"mean_charges_e": {"Zr": 1.25, "Si": -1.75, "Te": -1.37}, "charges_of_unlike_sites_e": {"Zr1": 1.03, "Zr2": 1.3}, "mean_basin_volumes_Å3": {"Zr": 16.1, "Si": 22.2, "Te": 32.1}}, "ground_state": {"method": "r²SCAN", "program": "our DFT code", "energy_above_hull_meV_per_atom": 0, "magnetic_order": "none"}, "run_times": {"this_property": ["Our DFT code, r²SCAN single point with Bader charges (18 atoms, 256 k-points): 27 s on 16 vCPUs (AMD EPYC)."]}}